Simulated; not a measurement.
{"material": "amorphous SiO₂/largely crystalline HfO₂ with an oxide layer of 75% Pm and 25% Ce", "family": "dipole layers between amorphous silica and largely crystalline hafnia", "design": {"dopant": "Ce", "codopant": "Pm", "share": 75}, "added_cations_1e14_per_cm2": {"Ce": 1.81, "Pm": 5.44}, "method": "Learned potentials made this structure. NEP89 quenched the two films, and PET-MAD relaxed them, and then, with every mass set to 25 u, melted the middle of the stack at 5000 K, held it at 3200 K for 4.5 ps, cooled it to 1400 K in 9 ps and then to 100 K, and relaxed it. r²SCAN in our DFT code at 500 eV (PAW, Γ point, dipole correction) then relaxed it for up to 12 steps, towards 0.12 eV/Å. Atoms tagged 0 stayed where the potentials put them, and those tagged 2 moved as one body. The undoped stacks' and crystalline oxides' values were calculated beforehand in our DFT code, with the same PAW files. A threshold shift is the vacuum step of a blank, which is the same stack with a layer of HfO₂, less this stack's. The learned potential is poor for open 4f shells, so it melted La in place of Pm, and only the DFT relaxation tells the two apart. There Pm is trivalent, with its 4f electrons held in the core, so their levels are left out of the gap.", "check_against_measurements": "This method missed its check: for six elements, differences between mean shifts were 0.32 V off, where 0.25 was allowed and predicting no change gives 0.44. That supports a large change's direction, and not its size. The other quantities are unchecked. No measured shift was compared for Ce. No measured shift was compared for Pm.", "limits": "There is no silicon channel, gate metal or fixed charge, and the layer was put at the interface by hand. The potentials have no explicit long-range electrostatics. PET-MAD's energies favour large dipoles more than r²SCAN's do, so it probably exaggerates differences between layers. The slab's free faces can set its gap. The melt's height is fixed by an assumed volume for each oxide, which the added thickness mostly repeats.", "note": "This is one small glass. Its step scatters from glass to glass by 0.6 to 1.2 V, depending on the layer, so only the mean of many is a prediction. A state's shares are as our DFT code divides it among the atoms, and another division would give other shares.", "caution": "Some of these results are doubtful; see the notes after them.", "zero_of_the_shifts": "The blank only adds HfO₂ to HfO₂, which should shift nothing, yet its vacuum step lies 0.26 ± 0.05 V from that of the stack with no layer, for an unknown cause. So the zero of these shifts is unsure by about that much, and those from the blank were mostly more negative than the measured ones.", "threshold_shift_of_all_cells_V": {"mean": -0.546, "standard_error": 0.064, "cells": 127, "mean_from_the_stack_with_no_layer": -0.279}, "r2SCAN": {"vacuum_step_hafnia_less_silica_eV": -0.627, "slab_gap_eV": 1.568, "highest_filled_state_shares": {"O": 0.96, "Si": 0.0, "Hf": 0.04, "Pm": 0.0, "Ce": 0.0}, "lowest_empty_state_shares": {"O": 0.03, "Si": 0.0, "Hf": 0.0, "Pm": 0.0, "Ce": 0.96}, "threshold_shift_V": -0.428, "largest_force_left_eV_per_angstrom": 0.103, "dopants": {"Ce": {"effective_coordination_number": 4.19, "oxygen_bond_angstrom": 2.191, "share_of_its_oxygens_on_Si": 0.1, "share_of_its_oxygens_on_Hf": 0.8}, "Pm": {"effective_coordination_number": 5.98, "oxygen_bond_angstrom": 2.383, "share_of_its_oxygens_on_Si": 0.47, "share_of_its_oxygens_on_Hf": 0.66}}, "Si_O_Si_bridges": 40, "oxygens_on_one_Si": 16, "O_O_bonds": 0}, "structure_from_the_learned_potentials": {"cell_angstrom": [10.5, 10.5, 30.0], "elements": "O Si O O O Si Si Si Si O O Si O O Si O O Si O O O Si O O O O O Si Si Si O O O O O Si O Si O Si O O O Si Si O O O Si Si O O Si O Si O O O O O O Si O O Si O O O O O O Si Hf O O Hf O Hf O Hf O O Hf O Hf O O O O O Hf Hf Hf O O Hf O O O Hf O Hf O Hf O O O O Hf Hf Hf Hf O Hf O O O Hf O O O O O Hf O Hf O O O O Hf O O O O Hf O O O O O Hf O O O O Pm O O Pm O Pm Pm O O Pm Ce O Pm O Ce O O O O", "tags": "000101101000011110101101111000110100010111000001100111101000011001010111222211211122221111112221221122221111221112222112212122111112211121222211111111111111111111111", "positions_angstrom": [[9.705, 2.914, 5.511], [5.353, 4.503, 6.922], [2.316, 9.972, 6.036], [6.092, 6.243, 10.122], [0.91, 6.389, 7.852], [7.962, 0.284, 13.283], [8.423, 4.359, 10.177], [0.956, 6.766, 6.253], [2.46, 5.497, 14.102], [6.154, 0.969, 8.118], [7.594, 1.298, 5.949], [10.492, 2.656, 8.662], [0.578, 3.699, 7.566], [10.37, 9.262, 10.717], [7.54, 6.968, 9.88], [1.664, 7.681, 9.896], [2.233, 2.618, 11.214], [9.18, 1.547, 6.288], [5.417, 9.964, 10.104], [6.654, 5.392, 6.543], [4.427, 4.316, 11.088], [3.553, 1.768, 14.792], [1.204, 1.643, 9.04], [9.509, 10.212, 13.01], [8.67, 5.93, 10.575], [5.293, 5.833, 17.311], [4.296, 3.421, 18.428], [7.882, 5.614, 7.548], [3.874, 9.891, 6.573], [2.011, 6.292, 9.038], [9.798, 7.587, 12.859], [6.984, 10.42, 12.062], [5.508, 2.968, 6.405], [1.116, 5.442, 14.981], [10.183, 0.298, 5.938], [0.75, 9.684, 6.501], [4.953, 0.424, 5.87], [6.147, 9.269, 11.346], [9.308, 1.839, 7.886], [2.79, 4.16, 11.255], [2.206, 10.328, 10.38], [7.332, 8.321, 10.699], [0.666, 5.363, 5.429], [6.073, 1.426, 6.552], [3.725, 6.947, 6.735], [9.153, 5.271, 6.704], [5.13, 4.514, 8.543], [2.13, 4.988, 9.972], [8.567, 3.366, 15.789], [10.303, 4.247, 6.245], [4.221, 5.457, 6.278], [9.729, 3.412, 9.962], [1.141, 9.224, 9.694], [7.408, 10.06, 14.612], [5.644, 4.691, 10.071], [3.804, 10.355, 8.137], [3.096, 0.281, 14.282], [2.442, 7.147, 5.799], [4.506, 8.368, 6.498], [0.769, 9.697, 8.135], [0.193, 8.203, 6.036], [2.414, 1.424, 10.11], [6.962, 3.866, 10.868], [7.91, 7.113, 8.199], [4.909, 0.551, 9.086], [4.975, 8.708, 12.307], [7.689, 4.542, 8.769], [3.992, 1.716, 9.741], [3.37, 6.848, 8.331], [8.066, 1.854, 13.338], [1.382, 9.27, 12.982], [10.403, 8.954, 12.337], [0.945, 6.567, 24.132], [0.937, 2.565, 22.564], [0.945, 5.09, 22.748], [4.443, 1.313, 24.144], [7.331, 7.437, 15.943], [5.677, 6.805, 18.903], [2.695, 5.416, 24.564], [3.4, 8.901, 13.532], [4.473, 2.469, 13.718], [0.669, 10.139, 18.63], [6.192, 3.976, 23.038], [6.195, 0.165, 24.571], [0.941, 1.31, 24.144], [7.941, 10.344, 22.75], [9.514, 9.7, 16.414], [2.689, 4.023, 20.882], [9.772, 9.403, 20.996], [6.914, 3.108, 15.915], [7.885, 2.784, 20.473], [4.166, 2.688, 20.305], [7.943, 6.566, 24.135], [4.44, 7.814, 22.557], [0.943, 10.345, 22.743], [9.526, 5.593, 18.529], [2.692, 2.607, 24.518], [7.938, 2.566, 22.558], [4.076, 6.461, 19.944], [7.566, 9.309, 16.413], [6.196, 7.856, 24.512], [7.942, 1.315, 24.142], [4.444, 10.341, 22.755], [2.693, 3.974, 23.042], [9.527, 4.106, 20.615], [9.948, 6.809, 16.978], [0.876, 2.608, 18.196], [4.887, 1.046, 19.196], [6.193, 9.228, 23.04], [9.692, 9.231, 23.028], [8.428, 8.084, 20.327], [5.799, 2.373, 17.467], [9.102, 4.359, 16.987], [4.444, 6.561, 24.139], [2.687, 7.859, 24.509], [9.685, 2.61, 24.52], [7.939, 7.816, 22.55], [0.436, 8.465, 17.498], [7.581, 0.863, 20.202], [9.694, 5.421, 24.562], [4.442, 5.09, 22.749], [6.064, 3.541, 20.884], [9.693, 7.861, 24.499], [1.014, 0.063, 20.527], [4.44, 2.562, 22.559], [2.692, 9.227, 23.034], [6.435, 8.72, 20.715], [3.046, 6.973, 13.743], [10.098, 1.616, 20.328], [2.421, 9.126, 20.865], [6.33, 10.161, 19.32], [9.694, 0.166, 24.56], [6.193, 5.415, 24.563], [10.211, 7.334, 19.492], [5.404, 8.631, 18.107], [0.915, 3.203, 20.097], [2.688, 0.164, 24.563], [7.694, 6.335, 19.381], [7.942, 5.093, 22.747], [0.945, 7.815, 22.546], [6.19, 2.607, 24.513], [9.691, 3.978, 23.043], [8.095, 9.117, 18.618], [1.561, 9.285, 16.042], [2.085, 2.381, 15.209], [6.746, 0.483, 17.373], [0.575, 0.525, 14.762], [0.966, 5.072, 18.978], [2.227, 7.83, 18.229], [3.532, 9.752, 17.12], [4.317, 1.545, 16.249], [2.15, 4.074, 16.896], [9.374, 1.142, 18.082], [8.709, 4.164, 14.396], [7.456, 2.915, 18.541], [6.46, 3.453, 13.384], [5.319, 6.554, 15.273], [3.634, 4.897, 15.086], [9.24, 6.334, 14.672], [9.447, 2.006, 15.904], [2.097, 6.957, 20.213], [2.316, 4.749, 12.652], [6.501, 5.77, 13.869], [2.37, 1.564, 20.337], [4.435, 8.674, 15.279]]}, "structure_after_r2SCAN": {"cell_angstrom": [10.5, 10.5, 30.0], "elements": "O Si O O O Si Si Si Si O O Si O O Si O O Si O O O Si O O O O O Si Si Si O O O O O Si O Si O Si O O O Si Si O O O Si Si O O Si O Si O O O O O O Si O O Si O O O O O O Si Hf O O Hf O Hf O Hf O O Hf O Hf O O O O O Hf Hf Hf O O Hf O O O Hf O Hf O Hf O O O O Hf Hf Hf Hf O Hf O O O Hf O O O O O Hf O Hf O O O O Hf O O O O Hf O O O O O Hf O O O O Pm O O Pm O Pm Pm O O Pm Ce O Pm O Ce O O O O", "tags": "000101101000011110101101111000110100010111000001100111101000011001010111222211211122221111112221221122221111221112222112212122111112211121222211111111111111111111111", "positions_angstrom": [[9.705, 2.914, 5.511], [5.353, 4.503, 6.922], [2.316, 9.972, 6.036], [6.111, 6.274, 10.108], [0.91, 6.389, 7.852], [8.176, 0.608, 13.141], [8.44, 4.369, 10.175], [0.956, 6.766, 6.253], [2.683, 5.754, 14.0], [6.154, 0.969, 8.118], [7.594, 1.298, 5.949], [10.492, 2.656, 8.662], [0.578, 3.699, 7.566], [10.453, 9.418, 10.74], [7.564, 6.989, 9.871], [1.655, 7.701, 9.878], [2.273, 2.655, 11.21], [9.18, 1.547, 6.288], [5.449, 10.059, 10.177], [6.654, 5.392, 6.543], [4.446, 4.363, 11.055], [3.913, 2.0, 14.714], [1.204, 1.643, 9.04], [9.744, 10.548, 13.026], [8.695, 5.944, 10.55], [5.807, 6.231, 17.095], [4.628, 3.774, 18.125], [7.882, 5.614, 7.548], [3.874, 9.891, 6.573], [2.011, 6.292, 9.038], [9.987, 7.882, 12.932], [7.295, 10.499, 11.938], [5.508, 2.968, 6.405], [1.39, 5.674, 14.968], [10.183, 0.298, 5.938], [0.75, 9.684, 6.501], [4.953, 0.424, 5.87], [6.328, 9.386, 11.345], [9.308, 1.839, 7.886], [2.83, 4.204, 11.256], [2.294, 10.353, 10.335], [7.398, 8.369, 10.63], [0.666, 5.363, 5.429], [6.073, 1.426, 6.552], [3.725, 6.947, 6.735], [9.153, 5.271, 6.704], [5.13, 4.514, 8.543], [2.124, 5.0, 9.976], [8.93, 3.709, 15.577], [10.303, 4.247, 6.245], [4.221, 5.457, 6.278], [9.741, 3.421, 9.948], [1.183, 9.261, 9.69], [7.578, 10.544, 14.531], [5.666, 4.722, 10.059], [3.804, 10.355, 8.137], [3.39, 0.614, 14.028], [2.442, 7.147, 5.799], [4.506, 8.368, 6.498], [0.769, 9.697, 8.135], [0.193, 8.203, 6.036], [2.44, 1.462, 10.092], [6.974, 3.905, 10.866], [7.91, 7.113, 8.199], [4.909, 0.551, 9.086], [5.227, 8.851, 12.397], [7.689, 4.542, 8.769], [4.0, 1.764, 9.672], [3.37, 6.848, 8.331], [8.249, 2.168, 12.977], [1.544, 9.61, 12.952], [10.558, 9.241, 12.372], [1.374, 6.991, 23.888], [1.366, 2.989, 22.32], [1.374, 5.514, 22.504], [4.872, 1.737, 23.9], [7.738, 7.818, 15.608], [6.147, 7.244, 18.655], [3.124, 5.84, 24.32], [3.546, 9.153, 13.464], [4.81, 2.827, 13.717], [1.025, 10.568, 18.419], [6.622, 4.4, 22.794], [6.624, 0.588, 24.327], [1.371, 1.734, 23.9], [8.37, 10.767, 22.506], [9.894, 10.134, 16.192], [3.111, 4.462, 20.632], [10.206, 9.792, 20.757], [7.271, 3.434, 15.694], [8.33, 3.179, 20.224], [4.58, 3.129, 20.058], [8.373, 6.99, 23.891], [4.869, 8.238, 22.313], [1.372, 10.769, 22.499], [9.941, 5.954, 18.308], [3.121, 3.03, 24.275], [8.368, 2.99, 22.315], [4.507, 6.917, 19.644], [7.946, 9.66, 16.233], [6.625, 8.28, 24.268], [8.372, 1.738, 23.899], [4.873, 10.765, 22.512], [3.122, 4.398, 22.799], [9.948, 4.561, 20.323], [10.285, 7.25, 16.797], [1.154, 2.998, 17.972], [5.338, 1.457, 19.028], [6.622, 9.652, 22.796], [10.122, 9.654, 22.785], [8.871, 8.46, 20.11], [6.202, 2.704, 17.252], [9.427, 4.81, 16.701], [4.873, 6.985, 23.895], [3.116, 8.283, 24.266], [10.115, 3.034, 24.276], [8.368, 8.24, 22.306], [0.78, 8.906, 17.288], [8.055, 1.251, 19.954], [10.124, 5.845, 24.318], [4.872, 5.514, 22.505], [6.493, 3.946, 20.632], [10.123, 8.285, 24.256], [1.405, 0.51, 20.3], [4.869, 2.986, 22.315], [3.121, 9.651, 22.791], [6.855, 9.075, 20.433], [3.109, 7.225, 13.484], [10.481, 2.047, 20.117], [2.825, 9.552, 20.611], [6.778, 10.576, 19.103], [10.124, 0.59, 24.316], [6.623, 5.838, 24.319], [10.647, 7.666, 19.314], [5.935, 9.059, 17.761], [1.321, 3.618, 19.841], [3.118, 0.588, 24.319], [8.127, 6.732, 19.132], [8.372, 5.517, 22.503], [1.375, 8.239, 22.302], [6.619, 3.031, 24.27], [10.121, 4.402, 22.799], [8.585, 9.506, 18.406], [1.935, 9.678, 15.85], [2.47, 2.607, 15.231], [7.268, 0.905, 17.225], [0.927, 0.848, 14.632], [1.431, 5.465, 18.671], [2.6, 8.285, 18.026], [3.908, 10.023, 16.958], [4.739, 1.642, 16.118], [2.507, 4.392, 16.723], [9.731, 1.495, 17.882], [9.02, 4.459, 14.155], [7.89, 3.287, 18.296], [6.763, 3.753, 13.324], [5.69, 6.898, 15.027], [3.926, 5.285, 14.966], [9.585, 6.56, 14.657], [9.809, 2.36, 15.724], [2.514, 7.386, 19.981], [2.421, 4.832, 12.658], [6.751, 6.026, 13.615], [2.775, 1.998, 20.075], [4.57, 8.878, 15.173]]}, "notes_on_the_results": {"known_limit": "Where our DFT code holds a lanthanide's 4f shell in the core, it uses pslibrary's PAW files with an added f projector. That projector was set by agreement with VASP, so a repeat in VASP isn't wholly independent. "}, "run_times": ["melt and quench of 2 cells with the learned potential PET-MAD, 64 runs (165 atoms): 2,588 to 6,067 s each on 4 vCPUs (AMD EPYC, Intel Xeon).", "r²SCAN relaxation in our DFT code, 128 runs (165 atoms): 529 to 2,604 s each on 16 vCPUs (AMD EPYC, Intel Xeon).", "HSE06 single point in our DFT code, 4 runs (165 atoms): 817 to 1,322 s each on 16 vCPUs (AMD EPYC, Intel Xeon)."]}